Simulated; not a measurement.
{"formula": "Cu2CdSnTe4", "space_group": "I-42m", "property": "doping limits", "method": {"name": "r²SCAN+rVV10 supercells of the charged native defects, at one k-point, corrected for their size, and set against HSE06's band edges", "program": "VASP 6.6.1, with our DFT code for the band edges and the permittivity, and pydefect 0.10.1 for the correction", "known_error": "Where two crystals' limits differed by 0.75 eV or more, the one with the lower value had reached the higher measured carrier density in 26 of 26 p-type pairs, mostly against three oxides, and 36 of 47 n-type ones, and in wide gaps the limits can be too hopeful by 0.7 eV or more."}, "notes": ["The limits are from vacancies of Cu, Cd, Sn and Te; interstitial Cu, Cd, Sn and Te; the antisites Te on Cu, Te on Cd, Te on Sn, Cu on Te, Cd on Te, Cd on Cu, Sn on Cu, Sn on Cd, Cu on Cd, Cu on Sn, Cd on Sn and Sn on Te. Net charges are in brackets, with any spin. With its electrons paired, each is taken at its usual charges, or, if it has none, at growing charges of both signs, up to one that is too great for it, and beyond 4 only as far as its ions' full charges lead. Unpaired electrons are tried where one of those states has a level for them. A listed state needn't be the defect's stable one anywhere in the gap, and at a high charge may include carriers that the host traps beside it. The supercell has 48 atoms, and its images lie 11.6 Å apart. There, at one mean-value k-point, away from Γ, VASP relaxed 78 defect structures with PBEsol, and then, with r²SCAN+rVV10, each defect's best at each charge that it held. A relaxation stops, often at its first step in the second functional, once it is predicted to gain under 4 meV more in the first or 8 meV in the second, and that gain is counted. One that runs out of steps may have up to 50 meV left. The size correction (after Kumagai and Oba) uses a static permittivity of 12.9 to 13.7 by axis, from our DFT code's perturbation theory with r²SCAN. That functional gives this crystal a direct gap of only 0.21 eV, so the permittivity is a rough one, from a coarse k-mesh that avoids the points of high symmetry.", "A limit is the Fermi level at which the first of these native defects costs nothing, and says nothing of whether a dopant dissolves or is shallow.", "The remaining notes are on the crystal's structure and ground state.", "r²SCAN+rVV10 puts Cu's and Ag's filled d levels too high, so such a compound's gap is typically 0.6 to 1.1 eV too narrow, and can close.", "With spin–orbit coupling a gap in r²SCAN+rVV10 is usually too narrow, so it needn't be nearer the real one than the gap without."], "values": {"host_band_gap_eV": 0.71, "p_type_limit_above_valence_band_eV": -0.05, "n_type_limit_below_conduction_band_eV": 0.28, "growth_for_these_limits": "the best for each doping"}, "structure": {"cell": {"a": 6.218, "c": 12.299}, "sites": [["Cu", "4d", 0, 0.5, 0.25], ["Cd", "2a", 0, 0, 0], ["Sn", "2b", 0, 0, 0.5], ["Te", "8i", 0.2479, 0.2479, 0.358]], "relaxed_in": "r²SCAN+rVV10", "starting_structure": "a calculated one from the Materials Project"}, "ground_state": {"method": "r²SCAN+rVV10", "program": "our DFT code", "energy_above_hull_meV_per_atom": 12, "magnetic_order": "none"}, "notes_on_the_results": {"notes": ["Aligned by the mean electrostatic potential, HSE06's valence-band top lies 0.39 eV below r²SCAN+rVV10's, and its conduction-band bottom 0.12 eV above r²SCAN+rVV10's, whose gap is 0.19 eV with the supercell's settings. Spin–orbit coupling is left out, and may narrow that gap by up to a few tenths of an eV. The chemical potentials are bounded by the crystal's competing phases, calculated in our DFT code with r²SCAN+rVV10 at 0 K. Any lower form of its own formula is ignored. These energies put the crystal 12 meV per atom above its competing phases of other formulas, which is within the functional's error, so it is taken as level with them, which narrows the chemical potentials' range or fixes them.", "p-type limit: −0.05 eV, counted from the valence-band top into the gap, and so inside the band. Only with the Fermi level there would Cd on Cu (+) cost nothing. By HSE06's edges that is too near the edge to tell whether p-type doping is hindered. This is with chemical potentials, counted from the elements at 0 K, of −0.22 eV for Cu, −1.03 eV for Cd, −0.57 eV for Sn and 0.00 eV for Te, in equilibrium with elemental Te, solid CdTe from the Materials Project, solid SnTe from the Materials Project and solid Cu₅Sn₂Te₇ from the Materials Project.", "In that growth, with the Fermi level at the valence-band top, the formation energies, in the order in which the donors would pin it, are 0.05 eV for Cd on Cu (+), 0.42 eV for Sn on Cd (2+), 1.17 eV for Sn on Cu (3+), 1.09 eV for Sn on Cu (2+, spin 1/2), 0.61 eV for Sn on Cd (+, spin 1/2), 1.23 eV for Te on Cd (2+), 2.09 eV for Te on Cu (3+), 1.52 eV for interstitial Cd (2+), 0.92 eV for interstitial Cu (+), 2.21 eV for interstitial Sn (2+), 1.13 eV for Te on Cd (+, spin 1/2), 1.28 eV for Sn on Cu (+), 1.41 eV for Te on Cu (+), 3.15 eV for Cd on Te (2+), 2.00 eV for interstitial Cd (+, spin 1/2), 2.54 eV for interstitial Sn (+, spin 1/2), 2.80 eV for Cd on Te (+, spin 1/2) and 3.27 eV for Cu on Te (+). Where a defect costs more at a greater charge, by these energies it never takes that charge with the Fermi level in the gap. Cd on Cu (+) has 4 Te at 2.81 Å, where Cu had 4 Te at 2.57 Å.", "n-type limit: 0.28 eV, counted from the conduction-band bottom into the gap. With the Fermi level there, the Cu vacancy (−) and Cu on Cd (−) cost nothing. By HSE06's edges that is too near the edge to tell whether n-type doping is hindered. This is with chemical potentials, counted from the elements at 0 K, of −0.21 eV for Cu, −1.02 eV for Cd, −0.56 eV for Sn and −0.01 eV for Te, in equilibrium with solid CdTe from the Materials Project, solid SnTe from the Materials Project and solid Cu₅Sn₂Te₇ from the Materials Project.", "In that growth, with the Fermi level at the conduction-band bottom, the formation energies, in the order in which the acceptors would pin it, are −0.28 eV for the Cu vacancy (−), −0.28 eV for Cu on Cd (−), 0.04 eV for the Cd vacancy (2−), 0.22 eV for Cd on Sn (2−), 0.43 eV for Cu on Sn (2−, spin 1/2), 0.86 eV for Cu on Sn (3−), 1.61 eV for the Sn vacancy (3−, spin 1/2), 0.60 eV for Cd on Sn (−, spin 1/2), 2.51 eV for the Sn vacancy (4−), 1.71 eV for the Sn vacancy (2−, spin 1), 2.97 eV for Cu on Te (3−), 1.13 eV for Cu on Sn (−), 3.68 eV for interstitial Te (3−, spin 1/2), 2.70 eV for Sn on Te (2−), 2.94 eV for Cd on Te (2−), 3.06 eV for interstitial Te (2−, spin 1), 3.12 eV for Cu on Te (2−, spin 1/2), 2.05 eV for Sn on Te (−, spin 1/2), 2.45 eV for the Sn vacancy (−, spin 1/2), 2.63 eV for interstitial Te (−, spin 1/2), 2.84 eV for Cd on Te (−, spin 1/2) and 3.49 eV for Cu on Te (−). Where a defect costs more at a greater charge, by these energies it never takes that charge with the Fermi level in the gap. Around the Cu vacancy (−), its 4 nearest Te (at first 2.57 Å away) move about 0.15 Å inwards.", "The Te vacancy (2+), the Te vacancy (+), interstitial Sn (4+), interstitial Sn (3+), Te on Cu (2+), Te on Cd (4+), Te on Cd (3+), Te on Sn (2+), Te on Sn (+), Cu on Te (3+), Cu on Te (2+), Cd on Te (4+) and Cd on Te (3+) are left out, since each doesn't hold that charge here, and takes electrons from the valence band or from distant atoms. The Te vacancy (2−), the Te vacancy (−), Cd on Te (4−) and Cd on Te (3−) are left out, since each doesn't hold that charge here, and gives electrons to the conduction band or to distant atoms. Whether a defect holds a charge was tested only in PBEsol or r²SCAN, so a state that is left out might be held with the Fermi level between r²SCAN's band edge and HSE06's. The p-type limit lies beyond r²SCAN's own band edge, so such a state could pin the Fermi level sooner. A hole or an electron in a wide orbital that is made of a band's own states is taken to move with that band's edge from r²SCAN to HSE06. The formation energies above include that change, which is 0.79 eV for Cu on Te (+), 0.79 eV for Cd on Te (2+), 0.39 eV for Cd on Te (+, spin 1/2), 0.25 eV for the Sn vacancy (4−), 0.39 eV for the Sn vacancy (2−, spin 1), 1.18 eV for the Sn vacancy (−, spin 1/2), 0.12 eV for interstitial Te (2−, spin 1), 0.12 eV for interstitial Te (−, spin 1/2), 0.12 eV for interstitial Te (3−, spin 1/2), 0.79 eV for Cu on Te (−), 0.39 eV for Cu on Te (2−, spin 1/2), 0.79 eV for Cu on Sn (−), 0.39 eV for Cd on Sn (−, spin 1/2) and 0.25 eV for Sn on Te (2−)."]}, "run_times": {"this_property": ["Our DFT code, r²SCAN single point, 2 runs (8 atoms): 9 s (36 k-points) and 13 s (144 k-points) on 4 vCPUs (AMD EPYC).", "Our DFT code, r²SCAN single point with band energies, 4 runs (8 atoms): from 9 s (5×5×5 k-mesh, bands at 3 k-points) to 23 s (5×5×5 k-mesh, bands at 61 k-points) on 4 vCPUs (AMD EPYC), summing to 54 s.", "Our DFT code, HSE06 single point with band energies, 2 runs (8 atoms, 75 k-points): 79 s (bands at 2 k-points) and 1.8 min (bands at 3 k-points) on 16 vCPUs (AMD EPYC).", "Our DFT code, HSE06 single point (8 atoms, 75 k-points): 40 s on 16 vCPUs (AMD EPYC).", "Our DFT code, r²SCAN DFPT permittivity and Born charges with their ground state (8 atoms, 32 k-points): 8.8 min on 4 vCPUs (AMD EPYC).", "Our DFT code, r²SCAN DFPT Γ-point phonons with their ground state (8 atoms, 32 k-points): 29 min on 4 vCPUs (AMD EPYC).", "pydefect, finite-size charge corrections, 121 runs: 2 to 3 s each on 4 vCPUs (AMD EPYC), summing to 4.6 min.", "Its runs, timed or not, include those on the perfect crystal, and any on an element, but not those behind its hull of competing phases."]}}